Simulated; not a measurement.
{"formula": "Li2ZnCl4", "space_group": "Fd-3m", "property": "phonon spectrum", "method": {"name": "harmonic phonons by finite displacements in r²SCAN", "program": "The DFT code for the forces and phonopy 4.13 for the interpolation, with our own scripts for the force constants and sums", "known_error": "In our tests of r²SCAN on insulators without moments, the highest optical frequency at Γ, without any longitudinal shift, was typically 1.3% from the measured one (91 crystals) and the entropy at 298 K 1.2% (62), with nine in ten within about 6 and 4%, but one soft polar mode was 30% too low."}, "notes": ["The force constants are from frozen waves at 6 distinct wavevectors, on a superlattice that is at least 20 Å across.", "The LO–TO splitting is from Born charges and ε∞ found by perturbation theory with r²SCAN.", "The optical frequencies at Γ are without the shift of the longitudinal modes.", "The sums over the modes are given whether or not the crystal survives to each temperature, and leave out anharmonicity and thermal expansion.", "An instability between the calculated wavevectors could be missed, as could a weak one to a uniform strain.", "The Debye temperature is that of a Debye spectrum with the same mean frequency, and can lie far from the usual one, which rests on the sound waves.", "The dispersion's lines are in the reciprocal axes of the conventional cell, and run from Γ up to the wave that doubles the primitive cell. A point with * is interpolated, which is least sure for the lowest branches, and can make a real mode imaginary. At ζ = 0 the longitudinal modes have their shift for that direction.", "The remaining notes are on the crystal's structure and ground state.", "The gap of a halide in r²SCAN is typically 25 to 35% too narrow, by our tests."], "values": {"has_imaginary_modes": false, "highest_frequency_cm-1": 368, "optical_frequencies_at_gamma_cm-1": [81, 81, 81, 100, 100, 100, 107, 107, 107, 108, 108, 108, 110, 110, 161, 161, 181, 181, 181, 192, 192, 192, 212, 212, 238, 238, 238, 257, 257, 257, 262, 262, 262, 288, 293, 317, 317, 317, 363], "highest_longitudinal_frequency_at_gamma_cm-1": 368, "frequencies_at_zone_boundary_cm-1": {"L": [59, 59, 60, 60, 91, 91, 92, 97, 103, 117, 117, 123, 132, 132, 138, 138, 140, 143, 153, 153, 170, 170, 189, 207, 207, 221, 221, 228, 228, 255, 256, 256, 261, 264, 264, 272, 288, 288, 289, 336, 343, 363], "X": [72, 72, 80, 80, 90, 90, 97, 97, 110, 110, 120, 120, 133, 133, 137, 137, 141, 141, 160, 160, 167, 167, 202, 202, 206, 206, 236, 236, 243, 243, 253, 253, 269, 269, 272, 272, 280, 280, 296, 296, 339, 339]}, "dispersion_cm-1": {"(ζ, 0, 0)": {"ζ = 0": [0, 0, 0, 81, 81, 81, 100, 100, 106, 107, 107, 107, 108, 108, 108, 110, 110, 161, 161, 181, 181, 181, 192, 192, 192, 212, 212, 238, 238, 257, 257, 257, 262, 262, 262, 288, 293, 316, 317, 317, 363, 368], "ζ = 1/2": [45, 45, 67, 81, 81, 87, 97, 97, 107, 107, 108, 110, 111, 119, 129, 129, 130, 156, 170, 170, 170, 172, 195, 200, 200, 209, 213, 239, 239, 253, 256, 256, 259, 263, 263, 279, 290, 304, 304, 321, 348, 351], "ζ = 1": [72, 72, 80, 80, 90, 90, 97, 97, 110, 110, 120, 120, 133, 133, 137, 137, 141, 141, 160, 160, 167, 167, 202, 202, 206, 206, 236, 236, 243, 243, 253, 253, 269, 269, 272, 272, 280, 280, 296, 296, 339, 339]}, "(ζ, ζ, 0)": {"ζ = 0": [0, 0, 0, 81, 81, 81, 100, 100, 106, 107, 107, 107, 108, 108, 108, 110, 110, 161, 161, 181, 181, 181, 192, 192, 192, 212, 212, 238, 238, 257, 257, 257, 262, 262, 262, 288, 293, 316, 317, 317, 363, 368], "ζ = 1/2": [47, 63, 74, 80, 87, 88, 92, 98, 110, 110, 111, 118, 123, 123, 129, 138, 146, 154, 159, 161, 164, 170, 192, 206, 209, 210, 221, 227, 239, 255, 256, 257, 258, 261, 265, 279, 281, 286, 302, 329, 345, 350], "ζ = 1": [72, 72, 80, 80, 90, 90, 97, 97, 110, 110, 120, 120, 133, 133, 137, 137, 141, 141, 160, 160, 167, 167, 202, 202, 206, 206, 236, 236, 243, 243, 253, 253, 269, 269, 272, 272, 280, 280, 296, 296, 339, 339]}, "(ζ, ζ, ζ)": {"ζ = 0": [0, 0, 0, 81, 81, 81, 100, 100, 106, 107, 107, 107, 108, 108, 108, 110, 110, 161, 161, 181, 181, 181, 192, 192, 192, 212, 212, 238, 238, 257, 257, 257, 262, 262, 262, 288, 293, 316, 317, 317, 363, 368], "ζ = 1/4*": [32, 32, 67, 76, 76, 89, 93, 93, 100, 114, 114, 117, 118, 118, 118, 122, 122, 162, 162, 169, 174, 174, 191, 202, 202, 211, 211, 234, 234, 256, 256, 256, 259, 262, 262, 282, 290, 304, 304, 326, 354, 363], "ζ = 1/2": [59, 59, 60, 60, 91, 91, 92, 97, 103, 117, 117, 123, 132, 132, 138, 138, 140, 143, 153, 153, 170, 170, 189, 207, 207, 221, 221, 228, 228, 255, 256, 256, 261, 264, 264, 272, 288, 288, 289, 336, 343, 363]}}, "density_of_states": {"bin_width_cm-1": 20, "percent_of_modes": [0, 1, 2, 6, 10, 10, 9, 7, 7, 3, 8, 6, 9, 9, 5, 2, 3, 4, 0]}, "mean_frequency_cm-1": 185, "mean_frequency_by_element_cm-1": {"Li": 240, "Zn": 147, "Cl": 167}, "debye_temperature_of_the_mean_frequency_K": 355, "widest_gap_cm-1": 8, "branch_groups": [{"branches": 22, "range_cm-1": [0, 181], "kinetic_energy_percent": {"Cl": 74, "Zn": 19}}, {"branches": 20, "range_cm-1": [189, 368], "kinetic_energy_percent": {"Li": 52, "Cl": 38}}], "zero_point_energy_meV_per_atom": 34.4, "vibrational_free_energy_meV_per_atom": {"50 K": 34, "100 K": 31, "200 K": 13, "298 K": -15, "600 K": -142, "1000 K": -371}, "vibrational_entropy_J_per_K_mol_atoms": {"50 K": 2.9, "100 K": 10.1, "200 K": 22.7, "298 K": 31.6, "600 K": 48.3, "1000 K": 60.9}, "isochoric_heat_capacity_J_per_K_mol_atoms": {"50 K": 6.4, "100 K": 14.6, "200 K": 21.2, "298 K": 23.1, "600 K": 24.5, "1000 K": 24.8}, "isochoric_specific_heat_at_298_K_J_per_g_K": 0.732, "mean_on_site_force_constant_N_per_m": {"Li": 25, "Zn": 116, "Cl": 69}, "rms_displacement_along_one_axis_at_298_K_Å": {"Li": 0.175, "Zn": 0.12, "Cl": 0.124}, "rms_displacement_along_one_axis_at_0_K_Å": {"Li": 0.107, "Zn": 0.05, "Cl": 0.06}}, "measured": ["Measured: highest zone-centre phonon 291 cm⁻¹ (powder, FT-Raman spectroscopy)."], "structure": {"origin_choice": 2, "cell": {"a": 10.318}, "sites": [["Li", "16c", 0, 0, 0], ["Zn", "8b", 0.375, 0.375, 0.375], ["Cl", "32e", 0.247, 0.247, 0.247]], "relaxed_in": "r²SCAN", "starting_structure": "a measured one from the Crystallography Open Database"}, "ground_state": {"method": "r²SCAN", "program": "dft", "energy_above_hull_meV_per_atom": 0, "magnetic_order": "none"}, "notes_on_the_results": {"notes": ["The zone's boundary is listed only where a wave doubles the cell. The softest mode there has 49% of its kinetic energy on Cl and 47% on Zn, and moves the atoms mostly across the wavevector. Li moves furthest."]}, "run_times": {"this_property": ["r²SCAN single point, 5 runs (14 atoms, 4×4×4 k-mesh): 8 to 19 s each on 4 vCPUs (AMD EPYC), summing to 81 s.", "r²SCAN single point, 24 runs: from 11 s (28 atoms, 32 k-points) to 32 s (56 atoms, 16 k-points) on 16 vCPUs, summing to 7.8 min.", "r²SCAN DFPT permittivity and Born charges with their ground state (14 atoms, 4×4×4 k-mesh, further k-points of its own for the field's response): 9 s on 16 vCPUs (AMD EPYC).", "phonopy, phonon spectrum and thermal properties from given force constants (14 atoms): 3 s on 4 vCPUs (AMD EPYC).", "phonopy, phonon density of states from given force constants (14 atoms): 3 s on 4 vCPUs (AMD EPYC).", "phonopy, phonon dispersion from given force constants (14 atoms): 2 s on 4 vCPUs (AMD EPYC).", "Together these used 2.2 vCPU-hours."]}}